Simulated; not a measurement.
{"formula": "Ga2O3", "space_group": "R-3c", "property": "point defect", "of": {"defect": "Mn on Ga's site"}, "method": {"name": "HSE06 supercell at one k-point, with the atoms held where r²SCAN left them after a search in PBEsol, and corrected for its size", "program": "VASP 6.6.1, with our DFT code for the band gap and the permittivities, and pydefect 0.10.1 for the correction", "known_error": "Twelve levels of V to Ni in five semiconductors, none an oxide or halide, lay 0.2 eV too near the valence band on average and up to 0.75."}, "notes": ["Charges from +4 to −2 were calculated, in a supercell of 80 atoms whose images lie 10.0 Å apart. There, at one mean-value k-point, away from Γ, VASP relaxed 37 defect structures with PBEsol, and then, with r²SCAN, the best at each charge that the defect held. A relaxation stops, often at its first step in the second functional, once it is predicted to gain under 4 meV more in the first or 8 meV in the second, and that gain is counted. One that runs out of steps may have up to 50 meV left. The size correction (after Kumagai and Oba) uses a static permittivity of 12.2 to 18.0 by axis.", "VASP then ran HSE06 on six of the defect's structures and on the perfect cell, with the atoms held. Those are the states that were stable in r²SCAN or might become so, and the hybrid hasn't tested any other charge. The valence-band top is the perfect cell's highest level, moved by r²SCAN's step from its k-point to the true top, and the gap of 4.6 eV is HSE06's by our DFT code.", "Where Mn has a partly filled d or f shell, its levels are less sure, since its structures and spins are r²SCAN's, and a hybrid too can misplace such a shell.", "Only the nearest neighbours are listed, so longer bonds may be left out.", "The remaining notes are on the crystal's structure and ground state.", "The measured crystal that matches it was made under high pressure, and may be only metastable at normal pressure.", "A real form can lie above another if it is made at high pressure or temperature. DFT can also misrank two forms, as r²SCAN puts rutile above anatase, and hcp Co above bcc.", "The gap in r²SCAN is typically 20 to 30% too narrow, by our tests."], "caution": "Some of these results are doubtful; see the notes after them.", "structure": {"cell": {"a": 4.984, "c": 13.443}, "sites": [["Ga", "12c", 0, 0, 0.1446], ["O", "18e", 0.3036, 0, 0.25]], "relaxed_in": "r²SCAN", "starting_structure": "a measured one from the Crystallography Open Database"}, "values": {"host_band_gap_eV": 4.62, "stable_charges": [1, 0, -1], "transition_levels": [{"charges": "+1/0", "above_valence_band_eV": 2.41, "below_conduction_band_eV": 2.21}, {"charges": "0/-1", "above_valence_band_eV": 3.32, "below_conduction_band_eV": 1.3}]}, "ground_state": {"method": "r²SCAN", "program": "our DFT code", "energy_above_hull_meV_per_atom": 18, "magnetic_order": "none"}, "notes_on_the_results": {"notes": ["As the Fermi level rises through the gap, the defect's charge goes from +1 to 0, then −1. (+1/0) lies 2.41 eV above the valence-band top and 2.21 eV below the conduction-band bottom. (0/−1) lies 3.32 eV above the valence-band top and 1.30 eV below the conduction-band bottom.", "Counting from the valence-band top, the study from r²SCAN's energies, in the same gap, has (+3/+2) at 0.09 eV; (+2/+1) at 0.40 eV; (+1/0) at 3.04 eV; (0/−1) at 3.75 eV.", "At a charge of +1, with three unpaired electrons and 95% of the atoms' spin on one Mn, it has 6 O at 1.88 to 1.96 Å, where Ga had 6 O at 1.93 to 2.07 Å. At a charge of 0, with four unpaired electrons and 94% of the atoms' spin on one Mn, it has 6 O at 1.90 to 2.13 Å, where Ga had 6 O at 1.93 to 2.07 Å. At a charge of −1, with five unpaired electrons and 95% of the atoms' spin on one Mn, it has 6 O at 2.02 to 2.24 Å, where Ga had 6 O at 1.93 to 2.07 Å.", "HSE06 often makes so wide a gap too narrow, by a few tenths of an eV or, in the widest, by over 2 eV, so levels may lie further from one edge or both than is given, and one just inside the true gap may be missed.", "The remaining notes are on the crystal's structure and ground state.", "The crystal lies 18 meV per atom above another structure of this formula, a measured one (COD 2004987) in space group C2/m."]}, "run_times": {"this_property": ["Our DFT code, r²SCAN single point (10 atoms, 98 k-points): 2 s on 4 vCPUs (AMD EPYC).", "Our DFT code, HSE06 single point with band energies (10 atoms, 4×4×4 k-mesh, bands at 1 k-point): 11 s on 16 vCPUs (Intel Xeon).", "Our DFT code, r²SCAN single point with band energies (10 atoms, 6×6×6 k-mesh, bands at 4 k-points): 5 s on 4 vCPUs (AMD EPYC).", "Our DFT code, r²SCAN DFPT Γ-point phonons, permittivity and Born charges with their ground state (10 atoms, 98 k-points, 128-point k-mesh for the field's response in a reduced basis): 3.2 min on 4 vCPUs (AMD EPYC 9R45).", "pydefect, finite-size charge corrections, 41 runs: 2 to 3 s each on 4 vCPUs, summing to 89 s.", "Its runs, timed or not, include those on the perfect crystal, and the semilocal search for the defect's structures."]}}